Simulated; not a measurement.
{"formula": "ScZrGe2", "space_group": "Amm2", "property": "electric field gradients and quadrupole couplings", "method": {"name": "r²SCAN", "program": "dft", "known_error": "In our tests on 74 crystals, 83 quadrupole couplings of various elements lay typically 10% from the measured ones, and within 25% four times in five, though small ones can be far off."}, "notes": ["The gradients are for atoms at rest. Vzz is the tensor's principal value of largest size. A coupling is the size of eQVzz/h, for the isotope's tabulated quadrupole moment Q (Stone, IAEA, INDC(NDS)-0833, 2021). A site's number counts its element's sites in the structure's order."], "caution": "Some of these results are doubtful; see the notes after them.", "values": {"sites": {"Sc": {"Vzz_1e21_V_per_m2": -0.28, "asymmetry": 0.63, "Vzz_axis": "along a", "isotope": "45Sc", "quadrupole_coupling_size_MHz": 1.5, "highest_NQR_line_MHz": 0.309}, "Zr": {"Vzz_1e21_V_per_m2": 0.74, "asymmetry": 0.9, "isotope": "91Zr", "quadrupole_coupling_size_MHz": 3.14, "highest_NQR_line_MHz": 0.843}, "Ge1": {"Vzz_1e21_V_per_m2": -7.78, "asymmetry": 0.67, "isotope": "73Ge", "quadrupole_coupling_size_MHz": 36.9, "highest_NQR_line_MHz": 5.92}, "Ge2": {"Vzz_1e21_V_per_m2": -7.32, "asymmetry": 0.23, "isotope": "73Ge", "quadrupole_coupling_size_MHz": 34.7, "highest_NQR_line_MHz": 5.76}}}, "structure": {"cell": {"a": 3.841, "b": 3.893, "c": 10.113}, "sites": [["Sc", "2a", 0, 0, 0], ["Zr", "2b", 0.5, 0, 0.2744], ["Ge", "2a", 0, 0, 0.7303], ["Ge", "2b", 0.5, 0, 0.5476]], "relaxed_in": "r²SCAN", "starting_structure": "a calculated one from the Alexandria database"}, "ground_state": {"method": "r²SCAN", "program": "dft", "energy_above_hull_meV_per_atom": 3, "magnetic_order": "none"}, "notes_on_the_results": {"notes": ["At Zr, Ge1 and Ge2, a coarser mesh of k-points may change the gradient by up to a quarter, or by 0.04 × 10²¹ V/m² where it is small.", "Where the asymmetry is near 1, Vzz's sign and axis say little."]}, "run_times": {"this_property": ["r²SCAN single point with electric field gradients, 2 runs (4 atoms): 17 s (5,400 k-points) and 38 s (13,440 k-points) on 16 vCPUs (AMD EPYC)."]}}